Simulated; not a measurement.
{"formula": "Y2GeO5", "space_group": "C2/c", "property": "Seebeck coefficient against doping and temperature", "of": {"carriers": "electrons"}, "method": {"name": "Boltzmann equation at a constant relaxation time, on r²SCAN's bands with spin–orbit coupling", "program": "The DFT code and BoltzTraP2 26.3.1", "known_error": "In our only tests with gaps over 1 eV in r²SCAN, on three oxides and TiCoSb, whose gaps reach 2.2 eV, it fell short of all 14 measured coefficients, typically by a third. Our checks add no k-points between the lines that a note describes, so a value can occasionally be off by several times what they show, above all where many bands cross near an edge, as in a supercell."}, "notes": ["Each mass is that of one parabolic band with as many electrons and the same conductivity or Seebeck coefficient.", "The values without an axis are for grains of all orientations side by side. In so low a symmetry the axes are the conductivity's principal ones, which are found anew at each doping and temperature.", "While one sign of carrier conducts, the coefficient depends on how the relaxation time changes with energy, and not on its length. The second set of values has scattering in proportion to the density of states, which in doped crystals missed measurements by more, nearly always falling short, and sometimes had the wrong sign.", "The highest power factor is sought among the dopings of 10¹⁷ to 10²¹ per cm³ that give the coefficient the carriers' own sign, and leave the Fermi level within 0.5 eV of the gap.", "Doping only moves the Fermi level in the static crystal's bands, which is crude at 10²¹ per cm³. Phonon drag and polarons are left out, and whether the crystal can be so doped or so heated isn't calculated.", "The remaining notes are on the crystal's structure and ground state.", "The gap in r²SCAN is typically 20 to 30% too narrow, by our tests."], "caution": "Some of these results are doubtful; see the notes after them.", "structure": {"cell": {"a": 14.874, "b": 6.837, "c": 10.466, "beta": 121.89}, "sites": [["Y", "8f", 0.0351, 0.2422, 0.4648], ["Y", "8f", 0.1376, 0.1281, 0.837], ["Ge", "8f", 0.1847, 0.4056, 0.3086], ["O", "8f", 0.0168, 0.0973, 0.8973], ["O", "8f", 0.0841, 0.4958, 0.1344], ["O", "8f", 0.1167, 0.2028, 0.3232], ["O", "8f", 0.1965, 0.1541, 0.6757], ["O", "8f", 0.2042, 0.4259, 0.9461]], "relaxed_in": "r²SCAN", "starting_structure": "a measured one from the Crystallography Open Database"}, "values": {"net_doping_per_cm3": [1e+18, 1e+19, 1e+20, 1e+21], "seebeck_coefficient_microvolt_per_K": {"300 K": [-398, -208, -66, null], "600 K": [-489, -294, -121, null], "900 K": [-543, -346, -163, null]}, "seebeck_coefficient_with_scattering_by_density_of_states_microvolt_per_K": {"300 K": [-353, -166, -41, null], "600 K": [-440, -246, -82, null], "900 K": [-491, -295, -116, null]}, "seebeck_coefficient_by_axis_microvolt_per_K": {"best conducting": {"300 K": [-398, -208, -66, null], "600 K": [-489, -293, -121, null], "900 K": [-542, -345, -162, null]}, "second": {"300 K": [-398, -208, -66, null], "600 K": [-489, -294, -121, null], "900 K": [-543, -346, -163, null]}, "third": {"300 K": [-398, -208, -66, null], "600 K": [-489, -294, -121, null], "900 K": [-543, -346, -163, null]}}, "conductivity_over_relaxation_time_1e18_per_ohm_m_s": {"300 K": [0.058, 0.57, 5.4, null], "600 K": [0.056, 0.55, 5.3, null], "900 K": [0.053, 0.53, 5.1, null]}, "conductivity_over_relaxation_time_by_axis_1e18_per_ohm_m_s": {"best conducting": {"300 K": [0.063, 0.62, 5.9, null], "600 K": [0.06, 0.6, 5.7, null], "900 K": [0.058, 0.57, 5.5, null]}, "second": {"300 K": [0.058, 0.57, 5.4, null], "600 K": [0.056, 0.55, 5.3, null], "900 K": [0.053, 0.53, 5.1, null]}, "third": {"300 K": [0.053, 0.53, 5.0, null], "600 K": [0.051, 0.51, 4.9, null], "900 K": [0.049, 0.49, 4.7, null]}}, "fermi_level_above_the_conduction_band_bottom_eV": {"300 K": [-0.05, 0.02, 0.16, null], "600 K": [-0.16, -0.04, 0.14, null], "900 K": [-0.3, -0.11, 0.11, null]}, "conductivity_mass_in_electron_masses": {"300 K": [0.49, 0.49, 0.52, null], "600 K": [0.51, 0.51, 0.53, null], "900 K": [0.53, 0.53, 0.55, null]}, "seebeck_mass_in_electron_masses": {"300 K": [0.48, 0.48, 0.49, null], "600 K": [0.48, 0.48, 0.49, null], "900 K": [0.49, 0.49, 0.49, null]}, "highest_power_factor_over_relaxation_time_1e10_W_per_m_K2_s": {"300 K": 2.8, "600 K": 7.8, "900 K": 14}, "doping_at_that_power_factor_per_cm3": {"300 K": 3e+19, "600 K": 8e+19, "900 K": 1e+20}, "seebeck_coefficient_at_that_power_factor_microvolt_per_K": {"300 K": -134, "600 K": -136, "900 K": -139}, "gap_of_these_bands_eV": 4.82}, "ground_state": {"method": "r²SCAN", "program": "dft", "energy_above_hull_meV_per_atom": 0, "magnetic_order": "none"}, "notes_on_the_results": {"notes": ["The bands have a gap of 4.82 eV, against a gap of 4.82 eV without spin–orbit coupling.", "Within 0.3 eV of their bottom, the conduction bands have minima at Γ (one valley).", "The sums count the calculated bands' states within 1.2 eV of the band edges, with BoltzTraP2's limit on the Fermi function's argument (fd._FD_XMAX) set to 60. For the second set, our script finds the mean squared velocity at each energy in bins of 0.005 meV, on up to eight randomly shifted k-meshes.", "BoltzTraP2 interpolated the bands from 1,276 k-points that symmetry leaves distinct, and misses further points near the edges by about 1 meV. The crystal's lattice planes lie up to 8.9 Å apart, so each k-point near a band edge was put on a line of 16 across the zone, at right angles to those planes. As a check, the sums were repeated with lines of half as many, and with a Fourier series that is smoother from one line to the next, each time with other random shifts. That changes the given tables of Seebeck coefficients and conductivities by 2% or less, with a coefficient's size taken as at least 86 μV/K and at most 500.", "A null Seebeck coefficient at one doping is where the Fermi level would lie over 0.5 eV beyond the gap, which wasn't calculated."]}, "run_times": {"this_property": ["r²SCAN+SOC single point with band energies, 11 runs (32 atoms, 24 k-points): from 29 s (bands at 12 k-points) to 5.9 min (bands at 147 k-points) on 16 vCPUs, summing to 28 min.", "BoltzTraP2, band interpolation and Boltzmann transport, 3 runs (32 atoms, 26 bands): from 27 s (644 irreducible k-points) to 32 s (1,276 irreducible k-points) on 4 vCPUs (AMD EPYC), summing to 87 s.", "BoltzTraP2, band interpolation and search for valleys (32 atoms, 26 bands, 107 irreducible k-points): 4 s on 4 vCPUs (Intel Xeon).", "Together these used 7.6 vCPU-hours."]}}